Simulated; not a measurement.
{"formula": "RbK2TiCl6", "space_group": "P1", "property": "electric field gradients and quadrupole couplings", "method": {"name": "r²SCAN+U+rVV10 (U = 1.4 eV on Ti)", "program": "dft", "known_error": "In our tests on 74 crystals, none a known magnet or with a U, 83 quadrupole couplings lay typically 10% from the measured ones, but small ones can be far off, and in four salts with nearly degenerate d orbitals Fe's Mössbauer splittings were mostly 1.6 to 3 times too large."}, "notes": ["The gradients are for atoms at rest. Vzz is the tensor's principal value of largest size. A coupling is the size of eQVzz/h, for the isotope's tabulated quadrupole moment Q (Stone, IAEA, INDC(NDS)-0833, 2021). A site's number counts its element's sites in the structure's order.", "The gradients are those of the magnetic state, whose order, uneven filling of the orbitals or slight distortion can give a site a gradient or an asymmetry that the structure's symmetry forbids. Where it makes a site's atoms differ, the largest is given. An NQR line leaves out the hyperfine field of that order, which would split it.", "The remaining notes are on the crystal's structure and ground state.", "In our tests on five chlorides and bromides, the gap in r²SCAN with a U was up to 1.5 eV too narrow.", "r²SCAN+U+rVV10 can choose the wrong magnetic order, or give one to a crystal that really has none.", "A U can give moments to a compound with one d electron that really has none, as it does the metal SrVO₃, and VO₂, whose ions really pair.", "With a U, an order of the d orbitals can distort a crystal far more than it really does."], "caution": "The crystal's structure or ground state is in some doubt; see the notes after the results.", "structure": {"cell": {"a": 7.517, "b": 7.522, "c": 7.596, "alpha": 119.64, "beta": 90.18, "gamma": 119.6}, "sites": [["Rb", "1a", 0, 0, 0], ["K", "1a", 0.2108, 0.4253, 0.6373], ["K", "1a", 0.7233, 0.4474, 0.1697], ["Ti", "1a", 0.5074, 0.0147, 0.5235], ["Cl", "1a", 0.1859, 0.58, 0.308], ["Cl", "1a", 0.3135, 0.1465, 0.7582], ["Cl", "1a", 0.395, 0.117, 0.3051], ["Cl", "1a", 0.6081, 0.926, 0.7605], ["Cl", "1a", 0.7228, 0.9128, 0.3057], ["Cl", "1a", 0.8316, 0.4443, 0.7607]], "relaxed_in": "r²SCAN+U+rVV10 (U = 1.4 eV on Ti)", "starting_structure": "a calculated one from the Alexandria database"}, "values": {"sites": {"Rb": {"Vzz_1e21_V_per_m2": 1.75, "asymmetry": 0.24, "isotope": "87Rb", "quadrupole_coupling_size_MHz": 5.65, "highest_NQR_line_MHz": 2.85}, "K1": {"Vzz_1e21_V_per_m2": 1.88, "asymmetry": 0.02, "isotope": "39K", "quadrupole_coupling_size_MHz": 2.75, "highest_NQR_line_MHz": 1.37}, "K2": {"Vzz_1e21_V_per_m2": 0.43, "asymmetry": 0.35, "isotope": "39K", "quadrupole_coupling_size_MHz": 0.629, "highest_NQR_line_MHz": 0.321}, "Ti": {"Vzz_1e21_V_per_m2": 9.06, "asymmetry": 0.09, "isotope": "49Ti", "quadrupole_coupling_size_MHz": 54.1, "highest_NQR_line_MHz": 11.6}, "Cl1": {"Vzz_1e21_V_per_m2": 7.31, "asymmetry": 0.23, "Vzz_axis": "towards a neighbouring Ti", "isotope": "35Cl", "quadrupole_coupling_size_MHz": 14.4, "highest_NQR_line_MHz": 7.28}, "Cl2": {"Vzz_1e21_V_per_m2": 7.38, "asymmetry": 0.24, "Vzz_axis": "towards a neighbouring Ti", "isotope": "35Cl", "quadrupole_coupling_size_MHz": 14.6, "highest_NQR_line_MHz": 7.36}, "Cl3": {"Vzz_1e21_V_per_m2": 7.39, "asymmetry": 0.22, "Vzz_axis": "towards a neighbouring Ti", "isotope": "35Cl", "quadrupole_coupling_size_MHz": 14.6, "highest_NQR_line_MHz": 7.36}, "Cl4": {"Vzz_1e21_V_per_m2": 7.31, "asymmetry": 0.16, "Vzz_axis": "towards a neighbouring Ti", "isotope": "35Cl", "quadrupole_coupling_size_MHz": 14.4, "highest_NQR_line_MHz": 7.25}, "Cl5": {"Vzz_1e21_V_per_m2": 7.3, "asymmetry": 0.13, "Vzz_axis": "towards a neighbouring Ti", "isotope": "35Cl", "quadrupole_coupling_size_MHz": 14.4, "highest_NQR_line_MHz": 7.23}, "Cl6": {"Vzz_1e21_V_per_m2": 7.18, "asymmetry": 0.42, "Vzz_axis": "towards a neighbouring Ti", "isotope": "35Cl", "quadrupole_coupling_size_MHz": 14.2, "highest_NQR_line_MHz": 7.3}}}, "ground_state": {"method": "r²SCAN+U+rVV10", "program": "dft", "energy_above_hull_meV_per_atom": 52, "magnetic_order": "ferromagnetic", "kind_of_order_is_decided_in_this_method": false}, "notes_on_the_results": {"notes": ["By Löwdin's projections, Cl1's p orbital along the axis of Vzz holds 1.80 electrons, and the two across it 1.93 each on average; Cl2's p orbital along the axis of Vzz holds 1.79 electrons, and the two across it 1.93 each on average; Cl3's p orbital along the axis of Vzz holds 1.79 electrons, and the two across it 1.93 each on average. These counts move charge from anions to cations, so they compare only between sites with like neighbours, and to about 0.03 electron. In our tests an imbalance of under 0.2 electron followed the gradient poorly.", "The remaining notes are on the crystal's structure and ground state.", "The crystal's structure is within 0.1 Å of space group R3.", "The crystal's relaxation began in space group R3 with 10 atoms in the primitive cell, and didn't keep that symmetry.", "The magnetic order is undecided, since the lowest states are too close to rank with confidence. The spins lie 7.5 Å or more apart and hardly couple, so they would be paramagnetic at all but the lowest temperatures.", "The electrons with a U may settle in several states, and this is the lowest that a search found in this cell."]}, "run_times": {"this_property": ["r²SCAN+U+rVV10 single point with electric field gradients (10 atoms, 144 k-points, spin-polarised): 51 s on 16 vCPUs (Intel Xeon).", "r²SCAN+U+rVV10 single point (10 atoms, 144 k-points, spin-polarised): 63 s on 16 vCPUs (Intel Xeon).", "Together these used 30 vCPU-minutes."]}}